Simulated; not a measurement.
{"material": "AlN with Sb on 33.3% of the cation sites, stress-free", "series": ["AlN with 16 X on cation sites, in a cell of 48 formula units, stress-free: the element X changes", "AlN with n Sb on cation sites, in a cell of 48 formula units, stress-free: the number n changes"], "method": "Plane-wave PAW DFT in our DFT code, with static nuclei, in a neutral periodic cell of 48 formula units, Al32Sb16N48. Structures were searched with the learned potential PET-MAD, which also proposed the steps, and relaxed on r²SCAN+rVV10's forces at the k-point (¼, ¼, ¼). Values in r²SCAN, PBEsol and LDA are each relaxed again in that functional, on its own lattice, and HSE06's are single points on the r²SCAN+rVV10 structures. Energies, gaps and charges are taken on four k-points that include Γ, after a search for lower electronic states, which also tries spin in the main method, and in the others if the gap is narrow. A gap is between the last filled and the first empty level there, a defect's included. The smooth cutoff is centred at 570 eV, or 510 eV in HSE06. The cell's size and c/a are free, and it keeps its hexagonal shape. The cations are in one fixed quasi-random arrangement. Coordinations are Hoppe's effective ones, with their weighted bond lengths. The dopants' and vacancies' sites aren't searched again in the reversed state, so it can differ in energy.", "known_errors": ["The checks against measurements give mean differences, for r²SCAN+rVV10 unless another method is named. Our marks were set beforehand. A value's is in brackets, and changes between compositions or stresses have to be within 50% of their size, with 80% going the right way.", "The polarisation, against the remanent one of AlScN, AlBN, AlYN, AlGdN, GaScN and ZnMgO films: 7% off on 15 values (mark 10%); the changes are 37% off; 6 of 6 go the right way. This met our marks.", "The steepest slope of a uniform reversal's energy against its polarisation, in stress-free cells, against alloy films' coercive fields: 4.0 times as large on 9 values (mark 50%). This missed our marks. In clamped AlScN it's 6 times. Films switch by nuclei and moving walls.", "That slope's relative changes, against those of coercive fields: the changes are 39% off; 12 of 14 go the right way. This met our marks.", "Barriers have no measured values. Other dopants weren't checked, nor the effects of vacancies.", "VASP's r²SCAN+rVV10 differs by 1% on 6 barriers (of 228 meV per formula unit on average).", "In undoped crystals, on 24 barriers (of 409 meV per formula unit on average), the differences from the RPA are 3% for r²SCAN+rVV10, 4% for r²SCAN, 8% for PBEsol, 4% for LDA and 2% for HSE06.", "The free path is searched twice, the second time harder, and the lower sound one is kept. ", "Our DFT code warns that the Berry phases' mesh is coarse, but 2×2×4 k-points changed 7 polarisations by 0.2% at most.", "Another quasi-random arrangement of the dopants changed 12 uniform barriers by 4% on average, and 19 meV per formula unit at most."], "starting_state": {"r²SCAN+rVV10": {"a_A": 3.272, "c_A": 5.341, "c_over_a": 1.632, "mean_u": 0.377, "least_and_most_buckling_of_a_column_A": [0.12, 1.0], "volume_per_cation_site_A3": 24.75, "by_element": {"Al": {"coordination": 4.0, "bond_A": 1.919, "bader_charge_e": 2.49}, "Sb": {"coordination": 3.1, "bond_A": 2.12, "bader_charge_e": 1.49}, "N": {"coordination": 3.5, "bond_A": 1.949, "bader_charge_e": -2.15}}}, "gap_eV": {"r²SCAN+rVV10": 0.56, "HSE06": 0.81}}, "uniform_reversal": {"by the layered hexagonal structure": {"motion": "Each buckled layer flattens, and buckles the other way.", "no_band_to_a_reversed_state": "In r²SCAN+rVV10 the reversed state stayed reversed, but distorted past our own limit of 0.40 Å rms. It ended with a mean buckling of 0.74 Å the reversed way, 1 column flat, and its atoms 0.56 Å rms sideways from their sites."}}, "run_times": ["relaxations in our DFT code, with steps from PET-MAD, with no result as it ran out of memory: 153 s on 8 vCPUs (AMD EPYC 9755).", "one route's r²SCAN+rVV10 relaxations and elastic bands in our DFT code, with starts and steps from PET-MAD (96 atoms): 910 s on 16 vCPUs (Intel Xeon 6975P-C).", "r²SCAN+rVV10 single points in our DFT code, with a search for lower electronic states and Bader charges (96 atoms): 519 s on 8 vCPUs (AMD EPYC 9755).", "the phases, bands and saddle relaxed again in r²SCAN, in our DFT code, with steps from PET-MAD (96 atoms): 201 s on 8 vCPUs (Intel Xeon).", "r²SCAN single points in our DFT code, with a search for lower electronic states (96 atoms): 151 s on 8 vCPUs (AMD EPYC 9755).", "the phases, bands and saddle relaxed again in PBEsol, in our DFT code, with steps from PET-MAD (96 atoms): 73 s on 8 vCPUs (AMD EPYC).", "PBEsol single points in our DFT code, with a search for lower electronic states (96 atoms): 87 s on 8 vCPUs (AMD EPYC 9755).", "the phases, bands and saddle relaxed again in LDA, in our DFT code, with steps from PET-MAD (96 atoms): 127 s on 8 vCPUs (Intel Xeon).", "LDA single points in our DFT code, with a search for lower electronic states (96 atoms): 109 s on 8 vCPUs (AMD EPYC 9755).", "HSE06 single points in our DFT code, with a search for lower electronic states (96 atoms): 26 s on one H100."]}